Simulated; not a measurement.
{"formula": "WSe2", "space_group": "P6_3/mmc", "property": "point defect", "of": {"defect": "interstitial H"}, "method": {"name": "r²SCAN+rVV10 supercell at one k-point, searched from several starting structures in PBEsol, corrected for its size, and set against HSE06's band edges, with the energies of the states that are stable or nearly so from a larger supercell of 114 atoms", "program": "VASP 6.6.1, with our DFT code for the band edges and the permittivity, and pydefect 0.10.1 for the correction", "known_error": "This sort of defect wasn't checked systematically, but donors' levels deeper than 0.1 eV were 0.4 eV from measured ones on average, and anion vacancies' 0.6 eV; formation energies were 0.5 eV off for Schottky and Frenkel pairs, nearly all in halides, and a like calculation of neutral oxygen vacancies was 0.8 eV off; those tests had no larger supercell."}, "notes": ["Charges from +1 to −1 were calculated, in a supercell of 54 atoms whose images lie 9.9 Å apart. There, at one mean-value k-point, away from Γ, VASP relaxed 14 defect structures with PBEsol, and then, with r²SCAN+rVV10, the best at each charge that the defect held. A relaxation stops, often at its first step in the second functional, once it is predicted to gain under 4 meV more in the first or 8 meV in the second, and that gain is counted. One that runs out of steps may have up to 50 meV left. The size correction (after Kumagai and Oba) uses a static permittivity of 6.4 to 14.6 by axis.", "H₂ is taken as no richer than at 1000 K and 1 bar, and all else is at 0 K.", "The remaining notes are on the crystal's structure and ground state.", "The gap in r²SCAN+rVV10 is typically 20 to 30% too narrow, by our tests."], "caution": "Some of these results are doubtful; see the notes after them.", "structure": {"cell": {"a": 3.3, "c": 13.149}, "sites": [["W", "2c", "1/3", "2/3", 0.25], ["Se", "4f", "1/3", "2/3", 0.6233]], "relaxed_in": "r²SCAN+rVV10", "starting_structure": "a measured one from the Crystallography Open Database"}, "values": {"host_band_gap_eV": 1.5, "stable_charges": [1, 0, -1], "transition_levels": [{"charges": "+1/0", "above_valence_band_eV": 1.17, "below_conduction_band_eV": 0.34}, {"charges": "0/-1", "above_valence_band_eV": 1.45, "below_conduction_band_eV": 0.05}], "formation_energy_with_fermi_level_at_valence_band_top_eV": {"+1": 0.94, "0": 2.11, "-1": 3.56}, "formation_energy_with_fermi_level_in_mid_gap_eV": 1.69, "growth_for_these_energies": {"favours_the_defect": "most", "chemical_potentials_from_elements_at_0_K_eV": {"H": -0.71}, "in_equilibrium_with": ["H₂ gas at 1000 K and 1 bar"]}, "unpaired_electrons": {"+1": 0, "0": 1, "-1": 0}, "capture_of_a_carrier": {"charge_before": 0, "captures": "hole", "zero_phonon_line_eV": 1.16, "relaxation_energy_eV": 0.19, "mean_phonon_energy_meV": 27, "huang_rhys_factor": 6.9, "classical_barrier_to_nonradiative_capture_eV": 1.28, "emission_peak_if_radiative_eV": 0.98, "emission_width_at_300_K_eV": 0.24}}, "ground_state": {"method": "r²SCAN+rVV10", "program": "our DFT code", "energy_above_hull_meV_per_atom": 0, "magnetic_order": "none"}, "notes_on_the_results": {"notes": ["Aligned by the mean electrostatic potential, HSE06's valence-band top lies 0.18 eV below r²SCAN+rVV10's, and its conduction-band bottom 0.20 eV above r²SCAN+rVV10's, whose gap is 1.12 eV with the supercell's settings. These values leave out spin–orbit coupling, which narrows the ground state's gap by 0.08 eV. Unless it is said below, a deep level stays put while those edges move, so its depth changes by that edge's shift.", "With r²SCAN+rVV10, VASP also relaxed the states that are stable or nearly so in a larger supercell, of 114 atoms whose images lie 14.4 Å apart, and corrected them likewise. That changed their energies by −0.03 eV at +1, +0.04 eV at 0, +0.10 eV at 0 with the electron trapped, +0.02 eV at 0 with the electron trapped in another way and −0.03 eV at −1. The results include those changes, while the structures, the relaxation that follows a capture and any other state's energy are the first cell's. Counting from the valence-band top, the first cell alone gave (+1/0) at 1.10 eV.", "At a charge of +1, it has 3 W at 1.92 Å. At a charge of 0, with one unpaired electron and 57% of the atoms' spin on one W, it has 3 W at 1.88 to 2.12 Å. At a charge of −1, it has 2 W at 1.81 Å.", "At a charge of 0 the defect can capture a hole from the valence-band top, which frees 1.16 eV. The atoms then move, by 2.7 amu^½ Å in mass-weighted distance, and give 0.19 eV to phonons, so the emission peaks at 0.98 eV. By the forces that set off that motion, the phonons' mean energy is 27 meV, and so the Huang–Rhys factor is 6.9. That makes the band 0.17 eV wide at half its height in the cold, and 0.24 eV at 300 K. The two states' parabolas cross 1.3 eV up, which is the classical barrier to capture without light. Any error in HSE06's gap passes into these energies. Stiff modes rule the phonons' mean energy, so the Huang–Rhys factor is a lower bound. In our tests in GaN, this method's emission peaks were 0.15 to 0.9 eV too low.", "The level (0/−1) lies inside r²SCAN's own conduction band, and would leave the gap if it moved with that edge to HSE06's. The level (0/−1) lies so near the conduction-band bottom that the charge −1 may not be stable. Only the nearest neighbours are listed, so longer bonds may be left out."]}, "run_times": {"this_property": ["Our DFT code, r²SCAN single point, 2 runs (6 atoms): 4 s (363 k-points) and 6 s (98 k-points) on 4 vCPUs.", "Our DFT code, r²SCAN single point with band energies, 3 runs (6 atoms): from 4 s (98 k-points, bands at 27 k-points) to 15 s (243 k-points, bands at 4 k-points) on 4 vCPUs, summing to 28 s.", "Our DFT code, HSE06 single point with band energies (6 atoms, 128 k-points, bands at 3 k-points): 21 s on 16 vCPUs (AMD EPYC).", "Our DFT code, r²SCAN DFPT Γ-point phonons, permittivity and Born charges with their ground state (6 atoms, 128 k-points, 128-point k-mesh for the density and further k-points of its own for the field's response): 44 s on 4 vCPUs (AMD EPYC 9R45).", "pydefect, finite-size charge corrections, 26 runs: 2 to 3 s each on 4 vCPUs, summing to 56 s.", "Its runs, timed or not, include those on the perfect crystal, and any on an element, but not those behind its hull of competing phases."]}}